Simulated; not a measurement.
{"material": "amorphous Ge₂₃Sn₁₄Si₆Te₅₇", "family": "selector and phase-change alloys", "design": {"base": "Te", "second": "Si", "second_percent": 6, "third": "Sn", "third_percent": 14, "fourth": "Ge", "fourth_percent": 23}, "nominal_atomic_percent": {"Ge": 23.0, "Si": 6.0, "Sn": 14.0, "Te": 57.0}, "method": "One cell of this glass, which learned potentials quenched from the melt and DFT then relaxed. One cell's values scatter about the glass's. The melts were cooled under a load, which was chosen to bring six trial glasses near their measured densities. So fast a quench leaves more disorder than a real glass has, and the composition may really crystallise or unmix. VASP then calculated the cells in r²SCAN+rVV10 at one k-point, without spin. A cell counts as relaxed if no force is over 0.15 eV/Å. A learned potential proposes how the ions follow a strain or a field, and directions in which it slides are pinned. That can leave one cell's modulus a fifth too high. The moduli are Voigt's averages, an upper bound. Neighbours are counted within 0.4 Å of the sum of their covalent radii but not across four-membered rings, and their means are over the atoms. The mean bond length averages each kind of bond's median. The formation energy is from the elements' crystals and molecules, whose runs had their own cutoff and k-meshes, with no correction. The electrons' responses are plain r²SCAN's. The spectrum is of independent electrons on a finer mesh, with the empty bands raised by HSE06's shift. Tauc's line is fitted where α is 100,000 to 400,000 per cm. The index is at 1550 nm, from that spectrum alone. The index leaves out the defects' absorption, below the Tauc gap or under 0.25 eV in r²SCAN. A nearly gapless cell's index can be a fifth from the others'.", "check_against_measurements": {"summary": "Against measurements on chalcogenide films and glasses, this method's mean error, and its root-mean-square error in a change, were: density 3% low and 4% (32 cases, and 1 with no value); Young's modulus 14% low and 20% (32 cases); index 7% high and 11% (18 cases); dielectric constant κ 4% high and 24% (8 cases, and 2 with no value); Tauc gap 22% low and 29% (27 cases). Over amorphous materials of all sorts, they were 1% high and 2% for 50 bond lengths, and 1% high and 13% for 53 coordination numbers. Between like materials the Tauc gap did no better than predicting no change. There were too few cases to judge dielectric constant κ. No formation energy or thermal conductivity was compared.", "properties": {"density": {"bar": "met", "least_change_taken_as_resolved": "10%"}, "Young's modulus": {"bar": "missed, with an error in a change of 20%, against a bar of 13% and 44% for predicting no change", "least_change_taken_as_resolved": "22%"}, "refractive index": {"bar": "missed, with an error in a change of 11%, against a bar of 3.5% and 22% for predicting no change", "least_change_taken_as_resolved": "13%"}, "mean bond length": {"bar": "missed, with an error in a change of 2.7% among films, against a bar of 2% and 22% for predicting no change", "least_change_taken_as_resolved": "4%"}, "mean coordination number": {"bar": "missed, with an error in a change of 13% (15% among films), against a bar of 10% and 69% for predicting no change", "least_change_taken_as_resolved": "17%"}}, "failed": {"Tauc gap, between like materials": "an error in a change of 29%, against a bar of 9% and 24% for predicting no change"}}, "atoms_in_the_cell": {"Ge": 23, "Si": 6, "Sn": 14, "Te": 57}, "density_g_per_cm3": 5.5, "youngs_modulus_gpa": 26.132, "mean_coordination": 2.9, "mean_bond_length_angstrom": 2.766, "formation_energy_ev_per_atom": -0.031, "bulk_modulus_gpa": 18.979, "shear_modulus_gpa": 10.284, "failures": [], "structure_from_the_learned_potential": {"cubic_cell_side_angstrom": 14.793, "positions_angstrom": {"Ge": [[13.533, 2.951, 1.109], [8.837, 14.757, 9.585], [0.452, 7.85, 10.368], [10.196, 13.916, 6.156], [11.307, 2.848, 8.422], [5.31, 10.198, 11.65], [6.357, 13.701, 6.429], [13.824, 13.198, 5.771], [2.033, 1.585, 14.381], [3.177, 9.919, 8.369], [3.004, 12.842, 13.616], [3.056, 2.942, 7.119], [11.909, 9.543, 11.556], [11.29, 12.959, 2.764], [14.635, 2.523, 5.004], [2.838, 0.352, 5.734], [4.053, 6.585, 1.834], [13.996, 5.477, 6.771], [7.579, 6.015, 1.761], [8.797, 13.168, 2.77], [11.091, 13.599, 10.279], [11.455, 8.252, 7.903], [6.005, 9.547, 4.059]], "Si": [[3.236, 9.284, 12.457], [2.461, 12.73, 5.75], [7.804, 3.313, 12.04], [10.924, 6.294, 9.101], [10.848, 4.666, 1.843], [11.536, 12.46, 13.78]], "Sn": [[9.145, 7.057, 5.306], [2.077, 0.917, 10.131], [4.926, 4.889, 13.498], [2.894, 2.941, 2.54], [0.136, 9.911, 4.479], [14.33, 10.441, 14.521], [6.144, 0.187, 13.374], [12.032, 1.251, 12.79], [5.06, 12.267, 2.668], [11.89, 5.528, 12.729], [11.656, 8.651, 2.202], [4.033, 5.918, 9.468], [9.336, 10.936, 10.456], [4.088, 6.308, 5.575]], "Te": [[13.127, 12.155, 11.856], [11.647, 0.242, 4.296], [1.626, 4.46, 4.882], [12.921, 13.55, 0.815], [2.721, 6.865, 12.248], [5.367, 4.28, 7.272], [2.731, 10.429, 14.691], [4.007, 14.28, 0.748], [4.555, 12.775, 11.48], [12.891, 0.809, 9.992], [0.343, 0.671, 6.784], [4.232, 0.417, 8.051], [8.937, 1.142, 7.179], [7.46, 12.028, 0.961], [2.121, 7.498, 7.641], [0.09, 1.286, 2.648], [0.836, 14.222, 13.223], [7.621, 9.974, 12.713], [0.818, 11.859, 7.432], [2.099, 5.207, 0.835], [6.854, 1.48, 10.548], [11.992, 10.871, 4.19], [9.715, 13.981, 12.966], [7.287, 2.908, 14.457], [10.028, 6.298, 0.114], [1.417, 12.359, 3.462], [10.266, 3.214, 11.446], [5.43, 4.875, 3.25], [8.472, 12.128, 5.177], [12.338, 3.507, 5.751], [9.227, 4.472, 3.735], [1.661, 10.329, 10.775], [13.286, 9.592, 9.109], [9.223, 9.484, 7.814], [3.825, 1.935, 12.342], [14.64, 8.541, 1.894], [5.584, 9.059, 9.354], [1.767, 3.792, 9.374], [8.24, 8.467, 2.764], [9.283, 4.978, 7.809], [4.621, 11.499, 6.174], [10.849, 10.148, 14.507], [6.777, 5.459, 11.291], [6.342, 7.919, 6.198], [14.634, 3.201, 13.553], [7.305, 12.656, 9.173], [13.101, 5.065, 9.426], [8.222, 0.888, 3.16], [13.271, 5.237, 2.293], [5.693, 7.457, 0.026], [5.638, 0.215, 3.925], [10.997, 2.303, 0.894], [12.414, 7.474, 5.601], [3.456, 8.606, 3.368], [10.033, 7.24, 11.231], [13.863, 8.063, 12.82], [11.807, 12.586, 7.645]]}}, "structure_relaxed_by_dft": {"cubic_cell_side_angstrom": 14.817, "positions_angstrom": {"Ge": [[13.527, 3.016, 1.092], [8.804, 0.143, 9.794], [0.419, 7.86, 10.293], [10.221, 14.035, 6.223], [11.343, 2.823, 8.197], [5.411, 10.176, 11.529], [6.397, 13.951, 6.398], [13.828, 13.285, 5.843], [1.824, 1.375, 14.448], [3.09, 9.891, 8.273], [3.063, 12.793, 13.625], [3.571, 2.523, 7.582], [12.036, 9.435, 11.613], [11.171, 12.938, 2.763], [14.524, 2.55, 4.888], [2.697, 0.553, 6.114], [4.157, 6.686, 1.761], [14.177, 5.406, 6.837], [7.6, 6.028, 1.706], [8.668, 13.277, 2.711], [11.061, 13.622, 10.453], [11.556, 8.256, 7.881], [6.277, 9.346, 4.459]], "Si": [[3.339, 9.242, 12.327], [2.485, 12.905, 5.797], [7.87, 3.407, 12.053], [11.092, 6.296, 9.139], [10.779, 4.709, 1.758], [11.563, 12.332, 13.929]], "Sn": [[9.307, 7.02, 5.246], [1.703, 0.834, 10.401], [4.989, 5.049, 13.368], [2.86, 3.102, 2.378], [14.661, 10.296, 4.631], [14.598, 10.414, 14.559], [6.033, 0.357, 13.318], [12.128, 1.176, 13.002], [4.856, 12.295, 2.704], [11.863, 5.439, 12.683], [11.794, 8.584, 2.159], [4.153, 6.093, 9.36], [9.417, 10.998, 10.36], [3.994, 6.157, 5.446]], "Te": [[13.071, 11.974, 11.899], [11.647, 0.217, 4.281], [1.506, 4.433, 4.763], [12.971, 13.429, 0.92], [2.787, 6.814, 12.007], [5.519, 4.05, 7.018], [2.876, 10.294, 14.645], [3.972, 14.343, 0.731], [4.663, 12.76, 11.482], [12.987, 0.708, 10.256], [0.106, 0.814, 6.857], [3.99, 0.068, 8.503], [8.996, 1.267, 7.296], [7.291, 12.054, 0.982], [2.036, 7.404, 7.679], [0.126, 1.294, 2.533], [0.745, 13.991, 13.17], [7.703, 10.005, 12.614], [0.892, 12.111, 7.57], [2.168, 5.401, 0.649], [6.707, 1.756, 10.495], [11.66, 10.767, 4.185], [9.769, 13.913, 13.103], [7.191, 3.021, 14.457], [9.859, 6.237, 14.794], [1.499, 12.578, 3.512], [10.323, 3.064, 11.496], [5.382, 4.787, 3.13], [8.381, 12.352, 5.22], [12.263, 3.68, 5.655], [9.163, 4.49, 3.676], [1.696, 10.337, 10.739], [13.323, 9.648, 9.162], [9.289, 9.458, 7.783], [3.576, 1.975, 12.444], [14.785, 8.754, 2.125], [5.566, 8.99, 9.22], [1.871, 3.649, 9.156], [8.243, 8.488, 2.783], [9.45, 4.869, 7.894], [4.706, 11.763, 6.179], [10.744, 10.067, 14.604], [7.035, 5.645, 11.245], [6.509, 7.348, 6.316], [14.587, 3.184, 13.515], [7.379, 12.758, 9.202], [13.265, 5.116, 9.579], [7.986, 0.982, 2.984], [13.18, 5.356, 2.201], [5.815, 7.527, 14.74], [5.491, 0.263, 3.935], [10.983, 2.308, 0.921], [12.781, 7.565, 5.692], [3.785, 8.724, 3.41], [9.997, 7.276, 11.214], [13.972, 7.98, 12.91], [11.878, 12.705, 7.703]]}}, "run_times": ["melt and quench on a learned NEP in LAMMPS, and an anneal on PET-MAD-S 1.6, 6 runs (100 atoms): 1,119 to 1,356 s each on 4 vCPUs (AMD EPYC).", "r²SCAN+rVV10 relaxation in VASP, 5 runs (100 atoms): 648 to 1,955 s each on 16 vCPUs (AMD EPYC, Intel Xeon).", "a step, with no result, 3 runs: 104 to 5,161 s each on 16 vCPUs (AMD EPYC, Intel Xeon).", "r²SCAN+rVV10 elastic constants in VASP, 5 runs (100 atoms): 1,229 to 2,148 s each on 16 vCPUs (AMD EPYC).", "HSE06 levels in VASP, 3 runs (100 atoms): 188 to 255 s each on 16 vCPUs (AMD EPYC, Intel Xeon).", "r²SCAN optical spectrum in VASP, 3 runs (100 atoms): 505 to 1,088 s each on 16 vCPUs (AMD EPYC, Intel Xeon)."]}